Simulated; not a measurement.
{"property": "XPS core-level shifts at a defect", "host": "zinc-blende InP", "formula": "InP", "space_group": "F-43m", "defect": "P on a site of In next to P on a site of In", "symbol": "P_In–P_In(0)", "charge": 0, "series": ["Core-level shifts of the host's atoms around native defects in zinc-blende InP"], "method": "Every value is calculated by DFT, and not measured, in the plane-wave PAW program VASP 6.6.1. The cell has 216 sites, on a lattice from r²SCAN in our DFT code, with one mean-value k-point, a cutoff of 320 eV and the PAW files In and P_GW. The In that gets a hole has In_d instead, whose d shell is in the valence, both with the hole and without, but not in the relaxation or the table of atoms. The start is the lowest state of this charge in an earlier search of many sites, shapes and spins, in r²SCAN and HSE06. Its relaxation is in the meta-GGA r²SCAN, as a closed shell. That state's bonds, charges and core levels are used to choose at most three atoms, within 5.5 Å of the defect. On that structure, r²SCAN, the screened hybrid HSE06 and the GGA PBEsol give each one's binding energy as the difference of two total energies (ΔSCF), without and with a whole core hole. Its electron leaves the cell, the valence electrons relax, and the atoms and the other core electrons are held. The hole has no spin, and there is no spin–orbit coupling. Such an energy holds a constant of the PAW file, so only its shift is given, from a reference in the same supercell. Our own code aligns each cell with the perfect one by its far atoms' core levels, and takes out the potential of a charged defect's images, as Kumagai and Oba's point charges (Phys. Rev. B 89, 195205) in the crystal's calculated static permittivity. Bader charges are from critic2, with the smooth valence density summed in the whole density's basins, so they can differ from all-electron ones. The warm-ups start from neutral atoms' density, which in a charged cell draws a harmless warning from VASP's mixer (BRMIX).", "definitions": "A positive shift is to a higher binding energy. It's that between two peaks of one sample, with one Fermi level, in the limit of few defects. A defect that moves the Fermi level also moves all the peaks together, which isn't counted. A charged defect's own potential is counted, with no screening by free carriers or by a nearby defect of the other sign. The initial-state part is from the Kohn–Sham core level in the ground state, and the screening part is the rest, which is negative where the electrons screen the hole better than at the reference. The final state is the one that an SCF with a closed shell reached, and there are no satellites, widths or intensities. Few atoms lie beside a dilute defect, so a shift doesn't show that its peak could be seen. A small v is a vacancy.", "lab_check": "This method missed its lab check, whose mark was a mean miss of 25%. On 36 shifts of a host's atom with one or two known bonds changed, r²SCAN's mean miss was 0.63 eV, or 56% of the measured shifts' mean size (59% in HSE06 and 52% in PBEsol). Of the 34 that were measured at 0.3 eV or more, it gave 33 the right sign and 1 almost no shift, but it gave the smaller shift of Si–H in silicon the wrong sign. All are lines of O, C, Si, Ge or As, so no metal's line was checked, and none was measured at a lone defect in a bulk crystal. They are of the same bond at a surface, at an interface or in a film, where its strain, screening and charge differ. Our shift was too large in 13 of the 14 where our defect was charged (mostly O–H), and too small in 15 of the 22 where it was neutral. On 6 shifts between two forms of a guest, mostly in heavily doped or implanted samples, r²SCAN's mean miss was 2.55 eV (89%), with every sign right. Most of that miss is from two shifts in SiO₂ between forms of opposite charge, which it made about 2.5 times too large.", "known_error": "In our tests in r²SCAN, a cell about twice as large moved 35 shifts at 16 charged defects by a mean 0.02 eV (1.5% of their mean size) and at most 0.08, and 12 shifts at 6 neutral ones by a mean 0.04 eV (6%) and at most 0.15, at a deep defect in silicon. A cutoff of 600 eV with harder PAW files for the light elements moved 20 shifts by a mean 0.01 eV (0.7%). Like atoms' core levels in the perfect cells differ by up to 0.04 eV, and mostly by under 0.01, so a shift of under 0.1 eV means little. Searching 61 defects again, with three times the random moves, found a lower state at 7 of their 183 stable charges (4%).", "notes": ["With one k-point, atoms that should be alike beside a deep defect in silicon can differ in their places and shifts, and the most shifted of them is the one given. This host's narrow gap probably gives it the same error.", "In our tests on a few gas molecules, the frozen core of this PAW file for P made P 2p shifts about 8% larger than all-electron ΔSCF's in PySCF."], "lines": [{"line": "P 2p", "atom": "P2", "which": "part of the defect itself, on no site of P's own or sharing one", "neighbours_in_r²SCAN": "4 P at 2.25 to 2.82 Å", "Bader_charge_in_r²SCAN_e": 0.09, "against": "the line of P in the perfect crystal", "shift_eV": {"r²SCAN": 1.83, "HSE06": 1.82, "PBEsol": 1.63}, "agreement_between_methods": "The three methods agree on the sign. They span 0.20 eV, or 11% of their mean size.", "parts_in_r²SCAN_eV": {"initial_state": 1.62, "screening": 0.21}, "alignment_and_images_included_in_r²SCAN_eV": -0.03, "reference_sites_in_r²SCAN": [{"neighbours": "4 In at 2.56 Å", "Bader_charge_e": -0.82}]}, {"line": "P 2p", "atom": "P5", "which": "of the P at and around the defect, the one with the largest negative initial-state shift, which is on or near a site of its own, 2.2 Å from the nearest part of the defect", "neighbours_in_r²SCAN": "3 In at 2.52 to 2.53 Å", "Bader_charge_in_r²SCAN_e": -0.72, "against": "the line of P in the perfect crystal", "shift_eV": {"r²SCAN": -0.58, "HSE06": -0.6, "PBEsol": -0.52}, "agreement_between_methods": "The three methods agree on the sign. They span 0.08 eV, or 14% of their mean size.", "parts_in_r²SCAN_eV": {"initial_state": -0.56, "screening": -0.02}, "alignment_and_images_included_in_r²SCAN_eV": -0.03, "reference_sites_in_r²SCAN": [{"neighbours": "4 In at 2.56 Å", "Bader_charge_e": -0.82}]}, {"line": "In 3d", "atom": "In16", "which": "of the In at and around the defect, the one with the largest initial-state shift, which is on or near a site of its own, 3.9 Å from the nearest part of the defect", "neighbours_in_r²SCAN": "4 P at 2.54 to 2.64 Å", "Bader_charge_in_r²SCAN_e": 0.83, "against": "the line of In in the perfect crystal", "shift_eV": {"r²SCAN": 0.2, "HSE06": 0.23, "PBEsol": 0.15}, "agreement_between_methods": "The three methods agree on the sign. They span 0.08 eV, or 41% of their mean size.", "parts_in_r²SCAN_eV": {"initial_state": 0.26, "screening": -0.06}, "alignment_and_images_included_in_r²SCAN_eV": -0.03, "reference_sites_in_r²SCAN": [{"neighbours": "4 P at 2.56 Å", "Bader_charge_e": 0.82}]}], "structure_in_r²SCAN": {"shape": "One P lies between the sites, with 3 P at 2.20 to 2.26 Å. One P lies on a 4-fold site of In, with 4 P at 2.25 to 2.82 Å. A 4-fold site of In is empty, 1.40 Å from the P and 4.34 Å from the P. Those two atoms are 4.78 Å apart.", "largest_force_eV_per_Å": 0.03, "triplet_above_the_closed_shell_at_this_structure_and_k_point_eV": 1.24, "primitive_cell_Å": ["2.9534 -2.9534 0.0000", "-2.9534 0.0000 -2.9533", "2.9534 2.9534 0.0000"], "supercell_matrix": [[-3, -6, -3], [-3, 0, 3], [-3, 0, -3]], "nearest_image_Å": 17.7}, "run_times": ["r²SCAN relaxation in VASP, with core levels and a triplet's single point (216 atoms): 1,778 s on 16 vCPUs (Intel Xeon).", "r²SCAN relaxation of the perfect cell in VASP, with core levels (216 atoms): 286 s on 16 vCPUs (Intel Xeon).", "r²SCAN single point in VASP, and its Bader charges in critic2, 2 runs (216 atoms): 446 to 639 s each on 16 vCPUs (AMD EPYC, Intel Xeon).", "r²SCAN single points without a core hole and with each, in VASP, from a semilocal warm-up, 4 runs (216 atoms): 660 to 1,667 s each on 16 vCPUs (AMD EPYC).", "HSE06 single point without a core hole, in VASP, from a semilocal warm-up, 4 runs (216 atoms): 2,159 to 2,700 s each on 16 vCPUs (AMD EPYC, Intel Xeon).", "HSE06 single point with a core hole, in VASP, from a semilocal warm-up, 5 runs (216 atoms): 2,287 to 3,047 s each on 16 vCPUs (AMD EPYC).", "PBEsol single points without a core hole and with each, in VASP, from a semilocal warm-up, 4 runs (216 atoms): 291 to 674 s each on 16 vCPUs (AMD EPYC).", "PBEsol single point without a core hole, in VASP, from a semilocal warm-up (216 atoms): 126 s on 16 vCPUs (Intel Xeon)."]}